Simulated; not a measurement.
{"formula": "SrPdBi3", "space_group": "Pmn2_1", "property": "Bader charges", "method": {"name": "r²SCAN+rVV10, with Bader's analysis of the density", "program": "our DFT code", "known_error": "In our tests on over 100 crystals, our DFT code's and VASP's mean charges of an element differed by 0.01 e in the median, and by about 0.3 e at most, in perchlorates, where our DFT code's match a calculation with all the electrons."}, "notes": ["Sites are numbered by element in the order of the structure's list, and are given only where an element's atoms differ by 0.05 e or more.", "A Bader charge is not an oxidation state: in a salt it's usually smaller, and in an alloy it also counts how the atoms share the space.", "Our own script averages the atoms' charges, and gives any maximum of the density on a bond between two like atoms of a non-metal or metalloid to those atoms.", "Electrons between the atoms, as in an electride, count as an atom's unless the density has a maximum there.", "The values leave out spin–orbit coupling."], "structure": {"cell": {"a": 7.043, "b": 6.413, "c": 6.556}, "sites": [["Sr", "2a", 0, 0.1675, 0], ["Pd", "2a", 0, 0.6028, 0.2607], ["Bi", "2a", 0, 0.8952, 0.5621], ["Bi", "4b", 0.2424, 0.3182, 0.4557]], "relaxed_in": "r²SCAN+rVV10", "starting_structure": "a calculated one from the Alexandria database"}, "values": {"mean_charges_e": {"Sr": 1.4, "Pd": -0.66, "Bi": -0.25}, "charges_of_unlike_sites_e": {"Bi1": -0.41, "Bi2": -0.16}, "mean_basin_volumes_Å3": {"Sr": 21.1, "Pd": 23.5, "Bi": 34.5}}, "ground_state": {"method": "r²SCAN+rVV10", "program": "our DFT code", "energy_above_hull_meV_per_atom": 75, "magnetic_order": "none"}, "run_times": {"this_property": ["Our DFT code, r²SCAN+rVV10 single point with Bader charges (10 atoms, 300 k-points): 17 s on 16 vCPUs (Intel Xeon)."]}}